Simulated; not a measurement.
{"subject": "Diffusion of one Mo adatom on monolayer 1T-PtS₂", "series": ["Adatoms on monolayer 1T-PtS₂, in which the adatom changes", "Mo adatoms on free-standing monolayers, in which the monolayer changes"], "substrate": "The cell has Pt₁₆S₃₂ and one adatom, in 14.09 × 14.09 Å at 60°, and is 18.0 Å high. The sheet is free-standing, with no atom held, and its unstrained r²SCAN+rVV10 lattice constant is 3.523 Å. The clean slab was relaxed in each semilocal method, also from one random shake, which found nothing lower by over 0.02 eV.", "method": {"r²SCAN+rVV10": "Plane-wave PAW in the DFT code, with a cutoff of 570 eV (the middle of a smooth one), 2 × 2 k-points centred on Γ, Gaussian smearing of 0.01 eV extrapolated to zero, and a dipole correction. Spin is collinear, with a free moment. Each site and saddle is converged to 0.03 eV/Å on DFT's own forces, and each saddle's DFT curvature along its path is negative or nearly zero, unless a doubt says otherwise. Forces had an SCF tolerance of 1e-6 eV an atom, which is looser than the default. Each energy had the default, and the program's search for lower electronic states.", "rev-vdW-DF2": "Converged in the same way at its own lattice constant (+0.8%), with a cutoff of 420 eV. r²SCAN+rVV10's points didn't give its barriers, so it had a search of its own, from those paths.", "PBEsol": "Converged in the same way at its own lattice constant (+0.3%), with a cutoff of 420 eV. r²SCAN+rVV10's points didn't give its barriers, so it had a search of its own, from those paths.", "HSE06+D3(BJ)": "Single points on r²SCAN+rVV10's structures, at 420 eV, with the search for lower electronic states. D3 has its published weights, under which its coefficients can jump along a path, so the barriers are HSE06's without it. Only each route's highest saddle was repeated.", "search": "The learned potential PET-MAD-S v1.6.0 and then PET-OMat-S v1.0.0, corrected to this case's 154 r²SCAN+rVV10 points, proposed the structures. From 8 unlike places it found 9 sites and traced 38 paths between sites. Exchange with the surface's atoms isn't covered. Every energy here is DFT's, but which sites a saddle joins, and the stability of each point in other directions, rest on that corrected potential.", "left_out": "The energies have no zero-point or thermal part, and no spin–orbit coupling. The cell is neutral, and the surface has no defects but those named."}, "known_errors": ["Against 87 measured barriers on flat faces, mostly of metals, r²SCAN+rVV10's median error is 26% (0.08 eV), more often too high than too low, which misses our mark of 20%. Between cases that share an adatom or a substrate and differ by over 0.1 eV, it has the right order in 169 of 186 pairs, with a mean error of 47% of the mean difference. The measurements have errors too, and those of different laboratories sometimes differ severalfold. Only 9 of them aren't on metals (Ge(001), Si(001), TiO2(110), graphene), and there the median error is 31% (0.09 eV), or 26% in PBEsol.", "Against 26 measured adsorption energies of metal atoms, nearly all on metals, r²SCAN+rVV10's median error is 26% (0.53 eV; always guessing the measured median gives 15%), and it binds too strongly in 21. That misses our mark of 10%.", "A harder search from other starts, begun on another potential, was made for 10 random cases of this sort. It changed 1 of 8 barriers by over 0.03 eV (+0.03 eV), and 1 more had a value in only one of the searches. Rearranged structures are only met by chance, and it met one over 0.1 eV below the usual search's lowest in none of those cases. In one its lowest site was 0.4 eV (15%) higher.", "In 5 random cases on sheets, a wider cell changed barriers by a mean of 0.01 eV (2% of their mean size) and at most 0.02 eV, and adsorption energies by a mean of 0.03 eV (1% of their mean size) and at most 0.08 eV. In 1 case the larger cell gave no barrier."], "meanings": "An adsorption energy is from the clean slab and the free atom, and is negative where the atom binds. A barrier for hopping is the highest saddle on the lowest route that was found from the adatom's lowest site to a copy of it, less that site's energy. A structure counts as rearranged, and not as a site, if an atom of the slab has left its place, or if the adatom lies over 2 Å below where it would touch the slab from above (by covalent radii).", "doubts": ["Some of these results are doubtful; see the notes after them."], "energies_eV": {"barrier for hopping, in the easiest direction": {"r²SCAN+rVV10": 0.425, "rev-vdW-DF2": 0.692, "HSE06": 0.565}, "adsorption energy": {"r²SCAN+rVV10": -2.45, "rev-vdW-DF2": -3.235, "PBEsol": -3.546, "HSE06+D3(BJ)": -2.47}, "adsorption energy in the rearranged structure": {"r²SCAN+rVV10": -4.183}}, "not_found": ["The barrier for hopping in the easiest direction isn't given in PBEsol, as PBEsol's lowest route runs below the site from which it starts, by 0.38 eV on the corrected potential, so the atom may be trapped on the way. That route's top lies 0.85 eV above the site."], "agreement_between_methods": ["The barrier for hopping spans 0.267 eV among these 3 methods, or 48% of their mean size.", "The adsorption energy spans 1.096 eV among these 4 methods, or 37% of their mean size.", "They agree on the sign of each energy that more than one of them gives."], "routes_in_r²SCAN+rVV10": {"barrier for hopping, in the easiest direction": "Routes of this height span the whole plane. On the corrected potential one of them has 6 moves, of 0.9, 0.1, 1.1, 1.1, 0.1 and 0.9 Å, and advances by (-1.8, 3.1) Å. A move of under 0.3 Å is the surface's own rearrangement, such as a dimer's flip. At its highest saddle it is mostly the surface's atoms that move."}, "sites_and_saddles_in_r²SCAN+rVV10": {"lowest site": {"nearest_neighbours_A": "1 S at 2.34, 2 S at 2.36, 1 S at 2.41, 1 Pt at 2.67, 2 Pt at 2.68", "height_over_the_clean_slab's_outermost_atom_A": 0.3, "most_displaced_atom_of_the_slab": "S, by 0.81 Å", "adatom's_Bader_charge_e": 1.33, "adatom's_Hirshfeld_moment_muB": 1.56, "cell's_moment_muB": 2.0, "highest_filled_and_lowest_empty_level_at_the_sampled_k_points_from_the_vacuum_eV": {"r²SCAN+rVV10": [-5.45, -4.95], "HSE06+D3(BJ)": [-5.71, -4.72]}, "atoms_around_the_adatom_A": "Mo 0.00 0.00 0.00; S 2.01 -1.16 -0.29; S -2.25 -0.69 0.23; S -0.52 2.29 0.23; S -0.06 0.03 -2.41; Pt -2.04 1.18 -1.26; Pt 1.96 0.91 -1.59; Pt 0.19 -2.15 -1.59; S 0.13 -4.14 -0.36; S 3.65 1.95 -0.36"}, "saddle of the hop": {"energy_over_the_lowest_site_eV": 0.425, "nearest_neighbours_A": "1 S at 2.25, 1 S at 2.32, 1 S at 2.34, 1 Pt at 2.65, 1 Pt at 2.75, 1 Pt at 2.93", "height_over_the_clean_slab's_outermost_atom_A": 0.61, "most_displaced_atom_of_the_slab": "S, by 0.86 Å", "adatom's_Bader_charge_e": 1.19, "adatom's_Hirshfeld_moment_muB": 1.88, "cell's_moment_muB": 2.0, "highest_filled_and_lowest_empty_level_at_the_sampled_k_points_from_the_vacuum_eV": {"HSE06+D3(BJ)": [-5.18, -4.67]}, "adatom's_rough_share_of_the_motion_along_the_path": 0.13, "atoms_around_the_adatom_A": "Mo 0.00 0.00 0.00; S -1.57 -1.62 -0.04; S 2.01 -1.10 -0.36; S 0.30 2.24 -0.59; Pt -1.43 1.20 -1.89; Pt 0.27 -2.15 -1.69; Pt 2.05 1.09 -1.80; S 0.28 -0.05 -2.93; S -3.20 2.16 -0.65; Pt -3.24 -2.03 -1.72"}, "other site 1": {"energy_over_the_lowest_site_eV": 0.12, "nearest_neighbours_A": "1 S at 2.28, 2 S at 2.55, 1 Pt at 2.56", "height_over_the_clean_slab's_outermost_atom_A": 1.08, "most_displaced_atom_of_the_slab": "S, by 0.79 Å", "adatom's_Bader_charge_e": 1.03, "adatom's_Hirshfeld_moment_muB": 3.1, "cell's_moment_muB": 4.0, "highest_filled_and_lowest_empty_level_at_the_sampled_k_points_from_the_vacuum_eV": {"r²SCAN+rVV10": [-5.09, -4.42]}, "atoms_around_the_adatom_A": "Mo 0.00 0.00 0.00; S -1.91 1.10 -0.58; S 2.17 0.73 -1.13; S 0.45 -2.24 -1.13; Pt 0.52 -0.30 -2.49; Pt -3.18 -0.19 -2.18; Pt -1.43 2.85 -2.18; S -1.42 -1.16 -3.47; S 0.30 1.81 -3.47; S -3.15 -2.27 -1.02; S 0.39 3.86 -1.02"}, "rearranged structure": {"energy_over_the_lowest_site_eV": -1.732, "nearest_neighbours_A": "1 S at 2.09, 3 Pt at 2.41", "height_over_the_clean_slab's_outermost_atom_A": -0.1, "most_displaced_atom_of_the_slab": "S, by 1.99 Å, with its neighbours 1 Mo at 2.09 Å", "adatom's_Bader_charge_e": 1.41, "adatom's_Hirshfeld_moment_muB": 0.0, "highest_filled_and_lowest_empty_level_at_the_sampled_k_points_from_the_vacuum_eV": {"r²SCAN+rVV10": [-6.41, -4.81]}, "atoms_around_the_adatom_A": "Mo 0.00 0.00 0.00; S 0.00 0.00 2.09; Pt -1.85 -1.07 -1.12; Pt 0.00 2.14 -1.12; Pt 1.85 -1.07 -1.12; S -1.74 1.01 -2.33; S 0.00 -2.01 -2.33; S 1.74 1.01 -2.33; S -3.59 -0.02 0.09; S -1.81 -3.10 0.09; S -1.78 3.12 0.09; S 1.78 3.12 0.09; S 1.81 -3.10 0.09; S 3.59 -0.02 0.09"}}, "in_the_other_searches": {"rev-vdW-DF2": {"lowest site": {"nearest_neighbours_A": "1 S at 2.34, 2 S at 2.35, 1 S at 2.42, 1 Pt at 2.69, 2 Pt at 2.71", "size_of_the_adatom's_moment_muB": 1.34}, "saddle of the easiest hop": {"nearest_neighbours_A": "1 S at 2.27, 1 S at 2.42, 1 Pt at 2.62", "size_of_the_adatom's_moment_muB": 3.04}}, "PBEsol": {"lowest site": {"nearest_neighbours_A": "3 S at 2.33, 1 S at 2.40, 1 Pt at 2.68, 2 Pt at 2.70", "size_of_the_adatom's_moment_muB": 1.32}, "saddle of the easiest hop": {"nearest_neighbours_A": "1 S at 2.26, 1 S at 2.40, 1 Pt at 2.59", "size_of_the_adatom's_moment_muB": 3.04}}}, "clean_surface": {"band_edges_on_a_Γ_centred_3x3_mesh_from_the_vacuum_eV": {"r²SCAN+rVV10": [-6.68, -4.6], "HSE06+D3(BJ)": [-7.04, -4.33]}, "the_same_at_the_k_points_of_the_adatom's_runs,_which_can_miss_the_edges": {"r²SCAN+rVV10": [-6.68, -4.6], "HSE06+D3(BJ)": [-7.08, -4.33]}}, "free_atom": {"moment_muB": {"r²SCAN+rVV10": 6.0, "rev-vdW-DF2": 6.0, "PBEsol": 6.0, "HSE06+D3(BJ)": 6.0}}, "notes_on_the_results": {"doubts": ["The search in rev-vdW-DF2 and PBEsol ended with a site or path that DFT hadn't converged and that might change a barrier.", "The search in PBEsol stopped at its limit of paths or time, with rival routes untraced, so a barrier may be too high, and the direction that is called the easiest is only the easiest that was found.", "In rev-vdW-DF2 the routes are those of an earlier round of the search. The last round's corrected potential lost one of them, or put its site or top at a point that DFT hadn't converged, within 0.1 eV.", "The search met a structure in which the atom has gone beneath the surface, or displaced or reacted with its atoms, and which is 1.73 eV lower in r²SCAN+rVV10, 1.62 eV lower in rev-vdW-DF2 and 1.50 eV lower in PBEsol. So any barriers are those of a metastable adatom, and the barrier to that structure, which wasn't calculated, may be lower.", "In r²SCAN+rVV10, rev-vdW-DF2 and PBEsol a path between sites that is lower than the hop leads down into a rearranged structure, on the corrected potential. It wasn't counted as a hop, so the atom may well sink or react before it hops, and no rates are given.", "For the saddle of the hop, the program warned in HSE06+D3(BJ) that D3's coefficients switch near this geometry, which affects the adsorption energy.", "In rev-vdW-DF2 and PBEsol the spin differs between a site and its saddle. The barrier assumes that it changes freely, and a crossing of the two states elsewhere on the path could lie higher."]}, "run_times": ["r²SCAN+rVV10 scan of a sheet's lattice constant in the DFT code (3 atoms): 19 s on 8 vCPUs (AMD EPYC).", "r²SCAN+rVV10 relaxation of a clean slab (48 atoms): 124 s on 16 vCPUs (AMD EPYC).", "search for sites and paths on the learned potential PET-MAD-S v1.6.0 (49 atoms): 3,151 s on 8 vCPUs (AMD EPYC).", "r²SCAN+rVV10 single points that steer the search in the DFT code, 21 runs (49 atoms): 13 to 30 s each on one H100.", "search for sites and paths on the learned potential PET-OMat-S v1.0.0, corrected to the DFT points so far, 13 runs (49 atoms): 4,090 to 22,664 s each on 16 vCPUs (AMD EPYC, Intel Xeon).", "r²SCAN+rVV10 points that settle a minimum, and its search for lower states, in the DFT code, 5 runs (49 atoms): 32 to 59 s each on one H100.", "r²SCAN+rVV10 points that settle a saddle, and its search for lower states, in the DFT code, 11 runs (49 atoms): 42 to 260 s each on one H100.", "r²SCAN+rVV10 single point of a clean slab, with the search for lower states, in the DFT code (48 atoms): 245 s on 16 vCPUs (AMD EPYC 9755).", "r²SCAN+rVV10 states of a free atom in the DFT code (1 atoms): 34 s on 8 vCPUs (AMD EPYC).", "r²SCAN+rVV10 single point of a clean slab, for its band edges, in the DFT code (48 atoms): 8 s on one H100.", "rev-vdW-DF2 scan of a sheet's lattice constant in the DFT code (3 atoms): 51 s on 8 vCPUs (Intel Xeon).", "rev-vdW-DF2 relaxation of a clean slab, 2 runs (48 atoms): 15 to 245 s each on 16 vCPUs (Intel Xeon).", "rev-vdW-DF2 single point of a clean slab, with the search for lower states, in the DFT code (48 atoms): 75 s on 16 vCPUs (AMD EPYC 9755).", "rev-vdW-DF2 states of a free atom in the DFT code (1 atoms): 18 s on 8 vCPUs (AMD EPYC).", "rev-vdW-DF2 points that settle a minimum, and its search for lower states, in the DFT code, 5 runs (49 atoms): 25 to 62 s each on one H100.", "rev-vdW-DF2 points that settle a saddle, and its search for lower states, in the DFT code, 5 runs (49 atoms): 27 to 211 s each on one H100.", "rev-vdW-DF2 single points that steer the search in the DFT code, 5 runs (49 atoms): 15 to 32 s each on one H100.", "PBEsol scan of a sheet's lattice constant in the DFT code (3 atoms): 34 s on 8 vCPUs (Intel Xeon).", "PBEsol relaxation of a clean slab, 2 runs (48 atoms): 13 to 53 s each on 16 vCPUs (AMD EPYC, Intel Xeon).", "PBEsol single point of a clean slab, with the search for lower states, in the DFT code (48 atoms): 61 s on 16 vCPUs (AMD EPYC 9755).", "PBEsol states of a free atom in the DFT code (1 atoms): 10 s on 8 vCPUs (AMD EPYC).", "PBEsol points that settle a minimum, and its search for lower states, in the DFT code, 3 runs (49 atoms): 28 to 61 s each on one H100.", "PBEsol points that settle a saddle, and its search for lower states, in the DFT code, 4 runs (49 atoms): 30 to 108 s each on one H100.", "PBEsol single points that steer the search in the DFT code, 6 runs (49 atoms): 12 to 26 s each on one H100.", "HSE06+D3(BJ) single point of a clean slab, with the search for lower states, in the DFT code (48 atoms): 33 s on one H100.", "HSE06+D3(BJ) states of a free atom in the DFT code (1 atoms): 21 s on 8 vCPUs (AMD EPYC).", "HSE06+D3(BJ) single point of a clean slab, for its band edges, in the DFT code (48 atoms): 9 s on one H100.", "HSE06+D3(BJ) single points, with the search for lower states, in the DFT code (49 atoms): 88 s on one H100."]}